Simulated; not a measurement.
{"formula": "BaLaCl5", "space_group": "C2/c", "property": "band gap", "method": {"name": "HSE06, without phonons or spin–orbit coupling, but for the values that name the coupling", "program": "dft"}, "notes": ["HSE06's band edges were sought on its k-mesh, at points where the ground state's bands lie at or near their edges, and where its own levels pointed to a narrower gap. So a place that symmetry doesn't fix is usually taken from those bands, and is only rough.", "Coordinates of k are in the reciprocal axes of the conventional cell."], "caution": "The crystal's structure or ground state is in some doubt; see the notes after the results.", "structure": {"cell": {"a": 5.559, "b": 19.661, "c": 6.95, "beta": 92.97}, "sites": [["Ba", "4e", 0, 0.1747, 0.25], ["La", "4e", 0, 0.4213, 0.25], ["Cl", "4e", 0, 0.8691, 0.25], ["Cl", "8f", 0.0063, 0.3074, 0.9918], ["Cl", "8f", 0.2484, 0.464, 0.6049]], "relaxed_in": "r²SCAN+rVV10", "starting_structure": "a calculated one from the Alexandria database"}, "values": {"band_gap_eV": 5.5, "gap_type": "indirect", "valence_top_at": "Γ", "conduction_bottom_at": "near k = (0.1, 0, −0.36)", "least_direct_gap_eV": 5.63, "least_direct_gap_at": "Γ", "band_gap_with_spin_orbit_eV": 5.43}, "ground_state": {"method": "r²SCAN+rVV10", "program": "dft", "energy_above_hull_meV_per_atom": 10, "band_gap_eV": 4.46, "magnetic_order": "none"}, "notes_on_the_results": {"notes": ["The gap with spin–orbit coupling is HSE06's, less the 0.07 eV that the coupling takes from the gap in r²SCAN on this structure.", "The remaining notes are on the crystal's structure and ground state.", "Learned potentials relaxed some other structures of this formula and put them higher, and DFT didn't calculate them, so one may still be lower."], "on_the_method": {"known_error": "In our tests on ten ionic halides to which it gave 4 to 6 eV, HSE06 was 1.1 to 2.6 eV narrower than the measured band gap."}}, "run_times": {"this_property": ["HSE06 single point with band energies (14 atoms, 15 k-points, bands at 7 k-points): 11 s on 16 vCPUs (AMD EPYC).", "r²SCAN single point (14 atoms, 36 k-points): 7 s on 4 vCPUs (AMD EPYC).", "r²SCAN single point (14 atoms, 108 k-points): 5 s on 16 vCPUs (AMD EPYC).", "r²SCAN single point with band energies (14 atoms, 36 k-points, bands at 85 k-points): 6 s on 16 vCPUs (AMD EPYC).", "r²SCAN single point with band energies (14 atoms, 36 k-points, bands at 15 k-points): 10 s on 4 vCPUs (AMD EPYC).", "r²SCAN+SOC single point with band energies (14 atoms, 36 k-points, with a search for the band edges over many further k-points): 30 s on 16 vCPUs (Intel Xeon).", "Together these used 15 vCPU-minutes.", "Of these, the runs added for a study of the band edges with spin–orbit coupling (methods run: r²SCAN, r²SCAN+SOC) used 12 vCPU-minutes.", "A calculation may also rest on runs that weren't added for it."]}}